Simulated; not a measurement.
{"formula": "GdOs2CP", "space_group": "Cmcm", "property": "Mössbauer parameters", "of": {"nucleus": "155Gd"}, "method": {"name": "r²SCAN", "program": "dft", "known_error": "In our tests its isomer shifts missed 17 measured ones by 0.02 mm/s on average, of a range of 0.7."}, "notes": ["The parameters are for atoms at rest. Velocities are for the γ ray of 86.5 keV. The coupling is eQVzz, for the ground level's tabulated quadrupole moment Q of +1270 mb (Stone, IAEA, INDC(NDS)-0833, 2021).", "The isomer shift is against a source in SmPd₃, from the density at the nucleus by a straight line that is fitted to the measured shifts of 17 sites. Thirteen of those sites are in closely related silicides, and none is in an oxide. In our tests on three metals, Vzz was 0.4 to 1.6 times the measured one.", "Spin–orbit coupling is left out, which can move the gradients at and beside Gd and Os. In our tests it moved some heavy elements' by next to nothing, and Bi's in Bi₂Se₃ by over half.", "The gradients are those of the magnetic state, whose order, uneven filling of the orbitals or slight distortion can give a site a gradient or an asymmetry that the structure's symmetry forbids.", "The remaining notes are on the crystal's structure and ground state.", "r²SCAN can choose the wrong magnetic order in a metal."], "structure": {"cell": {"a": 3.844, "b": 11.034, "c": 7.037}, "sites": [["Gd", "4c", 0, 0.4552, 0.25], ["Os", "8f", 0, 0.1667, 0.0532], ["C", "4a", 0, 0, 0], ["P", "4c", 0, 0.7303, 0.25]], "relaxed_in": "r²SCAN", "starting_structure": "a calculated one from the Open Quantum Materials Database"}, "values": {"sites": {"Gd": {"isomer_shift_mm_per_s": 0.63, "quadrupole_coupling_mm_per_s": 3.06, "Vzz_1e21_V_per_m2": 6.95, "asymmetry": 0.01, "Vzz_axis": "along b"}}}, "ground_state": {"method": "r²SCAN", "program": "dft", "energy_above_hull_meV_per_atom": 152, "magnetic_order": "antiferromagnetic"}, "notes_on_the_results": {"notes": ["No hyperfine field is given, since in our tests at Eu and Gd its contact part was 3 to 8 times the whole measured field."]}, "run_times": {"this_property": ["r²SCAN single point with electric field gradients, 2 runs (10 atoms, spin-polarised): 94 s (1,344 k-points) and 2.8 min (2,688 k-points) on 16 vCPUs (AMD EPYC)."]}}